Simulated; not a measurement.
{"formula": "Pt4Cu7", "space_group": "P-1", "property": "orbital make-up of the electronic states", "method": {"name": "r²SCAN, with Löwdin's projections of the states", "program": "our DFT code", "known_error": "In our tests on 61 crystals, our DFT code and VASP agreed within 0.05 eV on a centre and 1 point on a share nine times in ten, but another choice of orbitals often changes a share by 10 to 60% of itself, and typically moves a centre by 0.1 eV, or by 0.3 for an early metal's d and 0.7 for a metal's p."}, "notes": ["Our DFT code projects the states on free atoms' orbitals, made orthogonal by Löwdin's method, and our own script averages over energy, so counts and shares are approximate.", "A shell's centre is the mean energy of the middle 80% of its filled states, over all its element's atoms, and its marks are the means around their 10% and 90% points. Its count includes its share of the bonds, so a formally empty shell has one too.", "Energies are from the Fermi level, and states are counted down to −12 eV. A shell may have gaps between its marks, so its centre is a mean and needn't be a level. Weight in a distant band can pull a mark far out, and the centre too.", "Densities of states are of both spins, and are converged to about 5%, except beside narrow peaks and in dips. Those at the Fermi level are averaged over about 0.1 eV, so beside a steep edge they take in its tail.", "The rest of the states lies in shells that aren't named, such as most elements' outer s, or in no orbital, as between the atoms. Most metals' empty p shells aren't projected on, so their neighbours' counts and shares take in part of that weight.", "These states are calculated without spin–orbit coupling, which would split Pt 5d."], "structure": {"cell": {"a": 4.52, "b": 4.612, "c": 7.033, "alpha": 83.96, "beta": 90.13, "gamma": 80.52}, "sites": [["Pt", "2i", 0.0961, 0.4547, 0.1808], ["Pt", "2i", 0.1972, 0.9056, 0.3638], ["Cu", "1a", 0, 0, 0], ["Cu", "2i", 0.271, 0.3664, 0.5458], ["Cu", "2i", 0.3574, 0.8186, 0.7303], ["Cu", "2i", 0.4519, 0.2672, 0.9114]], "relaxed_in": "r²SCAN", "starting_structure": "a calculated one from the Alexandria database"}, "values": {"filled_shells": {"Pt 5d": {"electrons_per_atom": 9.2, "centre_eV": -3.34, "lower_mark_eV": -5.7, "upper_mark_eV": -0.7}, "Cu 3d": {"electrons_per_atom": 9.8, "centre_eV": -2.61, "lower_mark_eV": -4.4, "upper_mark_eV": -1.3}}, "states_at_the_fermi_level_per_eV_per_atom": 0.47, "mean_states_per_eV_per_atom_in_ranges_from_the_fermi_level": {"−1.5 to 0 eV": 1.16, "−0.3 to 0 eV": 0.52, "0 to 0.3 eV": 0.39, "0 to 1.5 eV": 0.32}, "shares_at_the_fermi_level_percent": {"Pt 5d": 51, "Cu 3d": 21, "the rest": 28}, "states_at_the_fermi_level_per_eV_per_atom_of_its_element": {"Pt 5d": 0.66, "Cu 3d": 0.15}}, "ground_state": {"method": "r²SCAN", "program": "our DFT code", "energy_above_hull_meV_per_atom": 40, "magnetic_order": "none"}, "notes_on_the_results": {"notes": ["Within 1.5 eV of the Fermi level the density of states, per eV and atom and averaged over about 0.1 eV, is highest (2.21) at the lower end of that range. Within 1.5 eV of the Fermi level it is lowest (0.28) at +0.55 eV."]}, "run_times": {"this_property": ["Our DFT code, r²SCAN single point with density of states (11 atoms, 320 k-points, 2,250-point k-mesh for the density of states): 2.9 min on 16 vCPUs (Intel Xeon)."]}}